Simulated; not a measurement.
{"formula": "Ba2SnIr3O12", "space_group": "C2", "property": "relaxed structure and formation energy", "method": {"name": "r²SCAN", "program": "our DFT code", "known_error": "On oxides and halides in our tests, it missed measured formation enthalpies by 0.07 eV per atom and volumes by 1% on average. Its competing phases and elements may have used any of our builds. Put on one zero, their energies agreed within 0.13 meV per atom in nine of ten, but about one magnetic run in fifty ended in another state."}, "notes": ["A learned potential took the relaxation's first steps, and DFT finished it. No distortion of lower symmetry was looked for, except any that an order of spins or orbitals brings, so the crystal may be unstable against one.", "The values with spin–orbit coupling rest on a further run, with no atom moved and the spins started along c. All the others leave it out. In our tests on six compounds, our DFT code and VASP differed by 0.01 eV per atom on average in the coupling's effect on the formation energy.", "The hull is built from a list of measured and predicted phases of these elements, in the same method. Most of those were relaxed by a learned potential and then loosely by DFT, which in a few left the potential's cell as it was.", "In our tests the cohesive energies of 22 transition metals missed by 0.4 eV per atom on average, and a compound carries its elements' errors in proportion.", "A label such as Ir1 counts that element's sites, in the structure's order.", "Our list of phases has no other structure of this formula, so none was compared.", "Its gap is called direct or indirect in the zone of the magnetic cell, which is twice as large as the crystal's primitive cell and folds its bands.", "Its band edges weren't searched for again with spin–orbit coupling, so its gap with that may be too wide. Its two gaps alone don't show whether spin–orbit coupling has inverted the bands.", "With spin–orbit coupling a gap in r²SCAN is usually too narrow, unless the bands are inverted, so it needn't be nearer the real one than the gap without.", "The magnetic orders were compared without spin–orbit coupling, which is strong on Ir, and can change which is lowest.", "r²SCAN can choose the wrong magnetic order, or give one to a crystal that really has none."], "caution": "Some of these results are doubtful; see the notes after them.", "values": {"formation_energy_eV_per_atom": -1.494, "energy_above_hull_meV_per_atom": 86, "cohesive_energy_eV_per_atom": 4.98, "band_gap_eV": 0.21, "gap_is_direct": false, "least_direct_gap_eV": 0.26, "density_g_per_cm3": 7.44, "volume_Å3_per_atom": 14.41, "magnetic_order": "antiferromagnetic", "kind_of_order_is_decided_in_this_method": true, "net_moment_μB_per_formula_unit": 0.0, "formation_energy_with_spin_orbit_eV_per_atom": -1.512, "band_gap_with_spin_orbit_eV": 0.1, "dimensions_of_bonding": 3, "is_polar": true, "nearest_neighbours_Å": {"Ir–O": 1.88, "Sn–O": 2.04, "Ba–O": 2.69}, "neighbours": {"Ba": "14 O at 2.69 to 3.83 Å [1 more O at 3.93 Å]", "Sn": "6 O (2 at 2.04, 2 at 2.07 and 2 at 2.08 Å) [SnO₆ octahedron, angles 78 to 104°]", "Ir1 and Ir2": "6 O at 1.88 to 1.96 Å [IrO₆ octahedron, angles 79 to 102°]", "O1": "1 Ir at 1.96 Å, 1 Sn at 2.08 Å (Ir–O–Sn 128°) and 2 Ba at 2.89 and 3.13 Å", "O2": "2 Ir at 1.92 and 1.94 Å (135° apart) and 2 Ba at 2.74 and 3.05 Å", "O3": "2 Ir at 1.88 and 1.90 Å (143° apart) and 3 Ba (1 at 3.65, 1 at 3.75 and 1 at 3.76 Å)", "O4": "1 Ir at 1.95 Å, 1 Sn at 2.07 Å (Ir–O–Sn 131°) and 2 Ba at 2.69 and 3.05 Å", "O5": "1 Ir at 1.92 Å, 1 Sn at 2.04 Å (Ir–O–Sn 123°) and 2 Ba at 3.24 and 3.47 Å", "O6": "2 Ir at 1.94 Å (133° apart) and 1 Ba at 2.93 Å"}, "shortest_distances_of_other_pairs_Å": {"Sn–Ir": 3.49, "Ir–Ir": 3.56, "Ba–Ir": 3.68, "Ba–Sn": 3.73}, "lowest_mixture_of_other_formulas": [{"formula": "Ba4Ir6O19", "space_group": "I23", "share_of_atoms": 0.806, "formation_energy_eV_per_atom": -1.574, "structure_is_by_analogy": true}, {"formula": "SnO2", "space_group": "P4_2/mnm", "share_of_atoms": 0.167, "formation_energy_eV_per_atom": -1.869, "structure_is_from": "the Materials Project"}, {"formula": "O2", "space_group": "C2/m", "share_of_atoms": 0.028, "formation_energy_eV_per_atom": -0.028, "structure_is_from": "the Materials Project"}], "energy_above_that_mixture_meV_per_atom": 86}, "structure": {"cell": {"a": 12.383, "b": 7.115, "c": 7.253, "beta": 125.75}, "sites": [["Ba", "4c", 0.1083, 0, 0.3567], ["Sn", "2a", 0, 0.5673, 0], ["Ir", "2b", 0, 0.5768, 0.5], ["Ir", "4c", 0.2478, 0.3282, 0.0053], ["O", "4c", 0.0874, 0.5951, 0.3462], ["O", "4c", 0.1143, 0.7838, 0.6752], ["O", "4c", 0.1149, 0.386, 0.6949], ["O", "4c", 0.1213, 0.7944, 0.0588], ["O", "4c", 0.1333, 0.3527, 0.102], ["O", "4c", 0.177, 0.0776, 0.8972]], "relaxed_in": "r²SCAN", "before_relaxation": {"source": "a calculated one from the Alexandria database", "space_group": "R-3m", "cell": {"a": 7.192, "c": 17.69}, "sites": [["Ba", "6c", 0, 0, 0.3756], ["Sn", "3a", 0, 0, 0], ["Ir", "9d", 0.5, 0, 0.5], ["O", "18h", 0.1363, 0.8637, 0.1802], ["O", "18h", 0.1493, 0.8507, 0.9446]]}}, "notes_on_the_results": {"notes": ["The crystal's relaxation began in space group R-3m with 18 atoms in the primitive cell, and didn't keep that symmetry.", "Through its 14 O, Ba shares faces with 4 Ba, 1 Sn and 4 Ir, edges with 2 Sn and 4 Ir, and corners with 4 Ba and 1 Ir. Through its 6 O, Sn shares faces with 2 Ba, edges with 4 Ba, and corners with 6 Ir. Through its 6 O, Ir1 shares faces with 2 Ba, edges with 4 Ba, and corners with 2 Sn and 4 Ir (Ir–O–Ir 135 to 143°). Through its 6 O, Ir2 shares faces with 3 Ba, edges with 2 Ba, and corners with 1 Ba, 2 Sn and 4 Ir (Ir–O–Ir 133 to 143°).", "The formation energy is relative to bcc Ba, grey Sn, fcc Ir and O₂ molecules.", "Without a U, the gap in r²SCAN of a compound with moments on an open d shell can be several times too narrow."]}, "run_times": {"relaxation_and_ground_state": ["The learned potential PET-MAD, first guess at the structure, which DFT may not use (18 atoms): 15 s on 4 vCPUs (AMD EPYC).", "Our DFT code, r²SCAN single point, 7 runs (18 atoms): from 8 s (4×4×4 k-mesh, light settings) to 35 s (50 k-points, spin-polarised) on 4 vCPUs, summing to 2.2 min.", "Our DFT code, r²SCAN single point, 20 runs (spin-polarised): from 8 s (36 atoms, 32 k-points, light settings) to 3.3 min (36 atoms, 256 k-points) on 16 vCPUs, summing to 13 min.", "Our DFT code, r²SCAN relaxation, 9 runs (spin-polarised): from 23 s (18 atoms, 196 k-points, 11 steps) to 6.2 min (36 atoms, 192 k-points, 12 steps) on 16 vCPUs, summing to 19 min.", "Our DFT code, r²SCAN single point, 2 runs (36 atoms, spin-polarised): 1.9 min (32 k-points, light settings) and 9.3 min (192 k-points) on 16 vCPUs (AMD EPYC).", "Our DFT code, r²SCAN relaxation (36 atoms, 72 k-points, spin-polarised, 12 steps): 22 min on 16 vCPUs (AMD EPYC).", "Our DFT code, r²SCAN single point with band energies, 4 runs (36 atoms, spin-polarised): from 25 s (24 k-points, bands at 12 k-points) to 2.1 min (72 k-points, bands at 98 k-points) on 16 vCPUs, summing to 5.3 min.", "Our DFT code, r²SCAN+SOC single point with band energies (36 atoms, 24 k-points, bands at 12 k-points): 48 s on 16 vCPUs (AMD EPYC).", "Together these used 19 vCPU-hours."]}}